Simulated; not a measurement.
{"formula": "V9Se8", "space_group": "P1", "property": "relaxed structure and formation energy", "method": {"name": "r²SCAN", "program": "dft", "known_error": "On compounds other than oxides and halides in our tests, it missed measured formation enthalpies by 0.06 eV per atom and volumes by 1.6% on average. Its competing phases and elements may have used any of our builds. Put on one zero, their energies agreed within 0.13 meV per atom in nine of ten, but about one magnetic run in fifty ended in another state."}, "notes": ["A learned potential took the relaxation's first steps, and DFT finished it. No distortion of lower symmetry was looked for, except any that an order of spins or orbitals brings, so the crystal may be unstable against one.", "The hull is built from a list of measured and predicted phases of these elements, in the same method. Most of those were relaxed by a learned potential and then loosely by DFT, which in a few left the potential's cell as it was.", "In our tests the cohesive energies of 22 transition metals missed by 0.4 eV per atom on average, and a compound carries its elements' errors in proportion.", "A label such as V1 counts that element's sites, in the structure's order.", "The formation energy is relative to bcc V and trigonal Se.", "Our list of phases has no other structure of this formula, so none was compared.", "Its gap is called direct or indirect in the zone of the magnetic cell, which is twice as large as the crystal's primitive cell and folds its bands.", "r²SCAN can choose the wrong magnetic order, or give one to a crystal that really has none."], "caution": "Some of these results are doubtful; see the notes after them.", "values": {"formation_energy_eV_per_atom": -0.9, "energy_above_hull_meV_per_atom": 97, "cohesive_energy_eV_per_atom": 4.56, "band_gap_eV": 0.31, "gap_is_direct": false, "least_direct_gap_eV": 0.35, "density_g_per_cm3": 5.65, "volume_Å3_per_atom": 18.86, "magnetic_order": "antiferromagnetic", "kind_of_order_is_decided_in_this_method": true, "net_moment_μB_per_formula_unit": 0.0, "dimensions_of_bonding": 3, "is_polar": true, "nearest_neighbours_Å": {"V–Se": 2.52, "V–V": 2.55}, "neighbours": {"V1": "5 Se at 2.57 to 2.63 Å and 6 V (4 at 2.70 to 2.93 and 2 at 3.30 to 3.38 Å)", "V2 and V6": "5 Se at 2.54 to 2.64 Å and 5 V at 2.71 to 3.30 Å", "V3 and V5": "5 Se at 2.59 to 2.75 Å and 4 V at 2.64 to 2.73 Å", "V4": "4 V (2 at 2.55 to 2.61 and 2 at 2.95 to 2.96 Å) and 5 Se at 2.56 to 2.61 Å", "V7": "5 Se at 2.52 to 2.68 Å and 6 V at 2.72 to 3.38 Å", "V8 and V9": "4 Se at 2.55 to 2.65 Å and 8 V at 2.55 to 3.24 Å", "Se1": "6 V at 2.54 to 2.65 Å", "Se2 and Se4": "6 V at 2.59 to 2.68 Å", "Se3 and Se5": "5 V at 2.53 to 2.75 Å", "Se6, Se7 and Se8": "5 V at 2.52 to 2.64 Å"}, "lowest_mixture_of_other_formulas": [{"formula": "VSe", "space_group": "P6_3/mmc", "share_of_atoms": 0.941, "formation_energy_eV_per_atom": -1.059, "structure_is_from": "the Materials Project"}, {"formula": "V", "share_of_atoms": 0.059}], "energy_above_that_mixture_meV_per_atom": 97}, "structure": {"cell": {"a": 6.75, "b": 6.986, "c": 7.318, "alpha": 74.93, "beta": 74.44, "gamma": 88.69}, "sites": [["V", "1a", 0, 0, 0], ["V", "1a", 0.0105, 0.9862, 0.5021], ["V", "1a", 0.178, 0.3723, 0.862], ["V", "1a", 0.2243, 0.3824, 0.3466], ["V", "1a", 0.6702, 0.2269, 0.0262], ["V", "1a", 0.8502, 0.6155, 0.3878], ["V", "1a", 0.8457, 0.6028, 0.8821], ["V", "1a", 0.919, 0.2952, 0.6656], ["V", "1a", 0.9276, 0.3014, 0.2197], ["Se", "1a", 0.136, 0.6364, 0.5542], ["Se", "1a", 0.1389, 0.6446, 0.0562], ["Se", "1a", 0.2633, 0.1175, 0.6501], ["Se", "1a", 0.2693, 0.1106, 0.1577], ["Se", "1a", 0.5895, 0.4897, 0.7298], ["Se", "1a", 0.6051, 0.4985, 0.2244], ["Se", "1a", 0.7232, 0.9568, 0.829], ["Se", "1a", 0.7243, 0.9672, 0.3355]], "relaxed_in": "r²SCAN", "before_relaxation": {"source": "a guess, made by putting other elements into another crystal's structure, and relaxing or resizing it with learned potentials", "space_group": "P1", "cell": {"a": 6.772, "b": 6.945, "c": 7.303, "alpha": 74.81, "beta": 73.99, "gamma": 89.34}, "sites": [["V", "1a", 0, 0, 0], ["V", "1a", 0.0023, 0.9837, 0.5102], ["V", "1a", 0.1763, 0.3657, 0.8653], ["V", "1a", 0.225, 0.3816, 0.3505], ["V", "1a", 0.6778, 0.2223, 0.0322], ["V", "1a", 0.8481, 0.6096, 0.3898], ["V", "1a", 0.8527, 0.5997, 0.8875], ["V", "1a", 0.9249, 0.2924, 0.6638], ["V", "1a", 0.9318, 0.297, 0.228], ["Se", "1a", 0.1402, 0.6382, 0.5551], ["Se", "1a", 0.1411, 0.6428, 0.0576], ["Se", "1a", 0.2656, 0.1146, 0.6522], ["Se", "1a", 0.2676, 0.1085, 0.1604], ["Se", "1a", 0.597, 0.4802, 0.7364], ["Se", "1a", 0.6072, 0.4894, 0.2287], ["Se", "1a", 0.7212, 0.9516, 0.8356], ["Se", "1a", 0.7258, 0.9583, 0.3354]]}}, "notes_on_the_results": {"notes": ["Through its 4 to 5 Se, each V shares edges with 6 to 8 V, and corners with 3 to 9 V (V–Se–V 122 to 136°).", "The relaxed crystal is itself among the listed phases, one built by analogy with a form of V₉Te₈.", "Without a U, the gap in r²SCAN of a compound with moments on an open d shell can be several times too narrow."]}, "run_times": {"relaxation_and_ground_state": ["The learned potential PET-OMat, first guess at the structure, which DFT may not use (17 atoms): 10 s on 4 vCPUs (AMD EPYC).", "r²SCAN single point, 20 runs (spin-polarised): from 54 s (17 atoms, 72 k-points, light settings) to 13 min (34 atoms, 36 k-points, light settings) on 16 vCPUs (AMD EPYC), summing to 80 min.", "r²SCAN relaxation, 5 runs (spin-polarised): from 85 s (34 atoms, 36 k-points, 7 steps) to 6.7 min (34 atoms, 80 k-points, 8 steps) on 16 vCPUs (AMD EPYC), summing to 15 min.", "r²SCAN single point, 37 runs: from 12 s (17 atoms, 72 k-points, light settings) to 73 s (34 atoms, 72 k-points, spin-polarised) on 16 vCPUs (AMD EPYC), summing to 21 min.", "r²SCAN single point with band energies, 3 runs (34 atoms, 72 k-points, spin-polarised): from 86 s (bands at 30 k-points) to 5.4 min (bands at 155 k-points) on 16 vCPUs (AMD EPYC), summing to 8.8 min.", "Together these used 33 vCPU-hours."]}}